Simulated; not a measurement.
{"formula": "Sc0.5Ca0.5S", "space_group": "Fm-3m", "property": "random alloy", "of": {"alloy": "Sc1-xCaxS", "x": 0.5}, "method": {"name": "r²SCAN on a special quasirandom cell of 60 atoms, at 0 K and without the entropy of mixing", "program": "The DFT code, and icet 4.0 for the arrangement", "known_error": "We have no test on such alloys, and in our tests on eight alloys of two metals, the mixing energy missed the measured or fitted one by 17 meV per atom on average, and by 48 in Cu–Au."}, "notes": ["Sc and Ca differ by an odd number of valence electrons. The cell has no spin and no defect to compensate that, where a real alloy may trap or compensate its carriers.", "Neither end member was found to have moments, and the cell was calculated without spin.", "The distances are means over each shared site's 6 nearest atoms.", "The formation energy is relative to fcc Ca, hcp Sc (ferromagnetic in r²SCAN, unlike the real metal; the moments lower that metal by about 40 meV per Sc atom) and orthorhombic S₈."], "structure": {"cell": {"a": 5.434}, "sites": [[{"Sc": 0.5, "Ca": 0.5}, "4a", 0, 0, 0], ["S", "4b", 0.5, 0.5, 0.5]], "relaxed_in": "r²SCAN", "starting_structure": "one between the relaxed ScS and CaS, both begun in the structure of ScS, which is a calculated one from the Materials Project"}, "values": {"mixing_energy_meV_per_atom": 51.8, "interaction_parameter_eV_per_shared_site": 0.414, "formation_energy_eV_per_atom": -2.232, "density_g_per_cm3": 3.09, "volume_Å3_per_atom": 20.05, "volume_above_vegards_law_percent": -1.0, "mean_nearest_neighbour_distances_Å": {"Sc–S": 2.67, "Ca–S": 2.77}}, "ground_state": {"method": "r²SCAN", "program": "dft", "energy_above_hull_meV_per_atom": 60}, "notes_on_the_results": {"notes": ["The cell has no gap in r²SCAN, so HSE06 wasn't run.", "Among measured and predicted phases the hull is of CaS (Fm-3m) and ScS (P6_3/mmc), and lies 8 meV per atom below the end members in this structure, from which the mixing energy is taken.", "The mixing energy takes the end members on the cell's own k-points, and would be 51.6 meV per atom with them on their usual meshes. In our tests on small cells of metals, the k-points left errors of up to 4 meV per atom in the mixing energy.", "The structure is the supercell's average, in ScS's symmetry, and the atoms lie up to 0.20 Å from its sites. A learned potential took the relaxation's first steps, and DFT finished it."]}, "run_times": {"this_property": ["r²SCAN single point, 4 runs (2 atoms): from 3 s (12×12×12 k-mesh, spin-polarised, light settings) to 4 s (6×6×6 k-mesh, spin-polarised) on 4 vCPUs (AMD EPYC), summing to 13 s.", "r²SCAN relaxation, 2 runs (2 atoms, 4 steps): 4 s (14×14×14 k-mesh) and 5 s (18×18×18 k-mesh) on 4 vCPUs (AMD EPYC).", "r²SCAN single point with band energies (2 atoms, 11×11×11 k-mesh, bands at 199 k-points): 4 s on 4 vCPUs (AMD EPYC).", "The learned potential PET-MAD, first guess at the structure, which DFT may not use (2 atoms): 18 s on 4 vCPUs (AMD EPYC).", "r²SCAN single point, 5 runs (2 atoms): from 3 s (9×9×9 k-mesh) to 12 s (2,880 k-points) on 4 vCPUs (AMD EPYC), summing to 36 s.", "r²SCAN single point (60 atoms, 96 k-points): 2.5 min on 16 vCPUs (AMD EPYC).", "r²SCAN relaxation, 3 runs (2 atoms): from 5 s (5×5×5 k-mesh, 2 steps) to 6 s (6×6×6 k-mesh, 5 steps) on 4 vCPUs (AMD EPYC), summing to 17 s.", "r²SCAN relaxation (60 atoms, 36 k-points, 4 steps): 1.7 min on 16 vCPUs (AMD EPYC).", "r²SCAN single point with band energies, 2 runs (2 atoms, 6×6×6 k-mesh): 3 s (bands at 52 k-points) and 4 s (bands at 5 k-points) on 4 vCPUs (AMD EPYC).", "The learned potential PET-MAD, relaxations of the shaken end members, with the choice of their supercell (60 atoms): 23 s on 4 vCPUs (Intel Xeon).", "icet and the learned potential PET-MAD, search for a special quasirandom structure, and its relaxation to start DFT from (60 atoms): 32 s on 4 vCPUs (Intel Xeon).", "Together these used 78 vCPU-minutes.", "Its runs, timed or not, include those on its pure end members."]}}